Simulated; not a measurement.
{"formula": "AuScSnSeS2", "space_group": "Cmcm", "property": "relaxed structure and formation energy", "method": {"name": "r²SCAN", "program": "dft", "known_error": "On compounds other than oxides and halides in our tests, it missed measured formation enthalpies by 0.06 eV per atom and volumes by 1.6% on average. Its competing phases and elements may have used any of our builds. Put on one zero, their energies agreed within 0.13 meV per atom in nine of ten, but about one magnetic run in fifty ended in another state."}, "notes": ["A learned potential took the relaxation's first steps, and DFT finished it. No distortion of lower symmetry was looked for, except any that an order of spins or orbitals brings, so the crystal may be unstable against one.", "The values with spin–orbit coupling rest on a further run, with no atom moved. All the others leave it out.", "The hull is built from a list of measured and predicted phases of these elements, in the same method. Most of those were relaxed by a learned potential and then loosely by DFT, which in a few left the potential's cell as it was.", "In our tests the cohesive energies of 22 transition metals missed by 0.4 eV per atom on average, and a compound carries its elements' errors in proportion.", "Our list of phases has no other structure of this formula, so none was compared."], "caution": "Some of these results are doubtful; see the notes after them.", "structure": {"cell": {"a": 3.881, "b": 14.082, "c": 10.241}, "sites": [["Au", "4c", 0, 0.3474, 0.25], ["Sc", "4a", 0, 0, 0], ["Sn", "4c", 0, 0.6922, 0.25], ["Se", "4c", 0, 0.0521, 0.25], ["S", "8f", 0, 0.3757, 0.0234]], "relaxed_in": "r²SCAN", "before_relaxation": {"source": "a calculated one from the Open Quantum Materials Database", "space_group": "Cmcm", "cell": {"a": 3.896, "b": 14.277, "c": 10.27}, "sites": [["Au", "4c", 0, 0.3504, 0.25], ["Sc", "4a", 0, 0, 0], ["Sn", "4c", 0, 0.6932, 0.25], ["Se", "4c", 0, 0.053, 0.25], ["S", "8f", 0, 0.3771, 0.022]]}}, "values": {"formation_energy_eV_per_atom": -1.024, "energy_above_hull_meV_per_atom": 82, "cohesive_energy_eV_per_atom": 4.22, "band_gap_eV": 0.44, "gap_is_direct": false, "least_direct_gap_eV": 1.29, "density_g_per_cm3": 5.98, "volume_Å3_per_atom": 23.32, "magnetic_order": "none", "formation_energy_with_spin_orbit_eV_per_atom": -1.017, "band_gap_with_spin_orbit_eV": 0.39, "least_direct_gap_with_spin_orbit_eV": 1.22, "dimensions_of_bonding": 3, "is_polar": false, "nearest_neighbours_Å": {"Au–S": 2.35, "Sc–S": 2.62, "Sc–Se": 2.66, "Sn–Se": 2.77}, "neighbours": {"Au": "2 S at 2.35 Å (161° apart) and 2 Sn at 2.92 Å", "Sc": "4 S at 2.62 Å and 2 Se at 2.66 Å [ScS₄Se₂ octahedron, angles 84 to 96°]", "Sn": "2 Se at 2.77 Å, 2 Au at 2.92 Å and 2 S at 2.96 Å [SnSe₂S₂, all to one side, with angles of 77, 89 and 142°]", "Se": "2 Sc at 2.66 Å and 2 Sn at 2.77 Å", "S": "1 Au at 2.35 Å, 2 Sc at 2.62 Å and 1 Sn at 2.96 Å"}, "shortest_distances_of_other_pairs_Å": {"Au–Sc": 3.87, "Au–Au": 3.88, "Sc–Sc": 3.88, "Sn–Sn": 3.88}, "lowest_mixture_of_other_formulas": [{"formula": "Sc2S3", "space_group": "Fddd", "share_of_atoms": 0.417, "formation_energy_eV_per_atom": -2.197, "structure_is_from": "the Materials Project"}, {"formula": "SnSe", "space_group": "Pnma", "share_of_atoms": 0.167, "formation_energy_eV_per_atom": -0.455, "structure_is_from": "the Materials Project"}, {"formula": "Au", "share_of_atoms": 0.167}, {"formula": "SnS2", "space_group": "P-3m1", "share_of_atoms": 0.125, "formation_energy_eV_per_atom": -0.492, "structure_is_from": "the Materials Project"}, {"formula": "SnSe2", "space_group": "P-3m1", "share_of_atoms": 0.125, "formation_energy_eV_per_atom": -0.426, "structure_is_from": "the Materials Project"}], "energy_above_that_mixture_meV_per_atom": 82}, "notes_on_the_results": {"notes": ["With a gap as narrow as this crystal's, r²SCAN can put the wrong valley lowest, as it does in Ge.", "Through its 2 Se and 4 S, Sc shares edges with 2 Sc and 4 Sn, and corners with 2 Sc (Sc–Se–Sc 148°). Through its 2 Se and 2 S, Sn shares edges with 4 Sc, and corners with 2 Sn (Sn–Se–Sn 89°). That count leaves out Au.", "The formation energy is relative to fcc Au, hcp Sc (ferromagnetic in r²SCAN, unlike the real metal; the moments lower that metal by about 40 meV per Sc atom), grey Sn, trigonal Se and orthorhombic S₈.", "No moments survive from a start with parallel spins.", "The band gap is indirect, from Γ to a point near k = (0.5, 0.5, 0.46). The least direct gap lies at Γ. Here k is in the reciprocal axes of the conventional cell.", "In r²SCAN, a gap as narrow as this crystal's is often half the real one, or less."]}, "run_times": {"relaxation_and_ground_state": ["The learned potential PET-MAD, first guess at the structure, which DFT may not use (12 atoms): 17 s on 4 vCPUs (AMD EPYC).", "r²SCAN single point, 4 runs (12 atoms): from 11 s (81 k-points) to 20 s (144 k-points) on 4 vCPUs (AMD EPYC), summing to 63 s.", "r²SCAN relaxation (12 atoms, 80 k-points, 7 steps): 13 s on 16 vCPUs (AMD EPYC).", "r²SCAN single point with band energies (12 atoms, 96 k-points, bands at 100 k-points): 12 s on 16 vCPUs (AMD EPYC).", "r²SCAN single point with band energies, 2 runs (12 atoms, 96 k-points): 16 s (bands at 19 k-points) and 19 s (bands at 26 k-points) on 4 vCPUs (AMD EPYC).", "r²SCAN+SOC single point with band energies (12 atoms, 81 k-points, bands at 12 k-points): 15 s on 16 vCPUs (AMD EPYC).", "Together these used 18 vCPU-minutes."]}}